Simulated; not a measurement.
{"formula": "BaCoIrO6", "space_group": "P312", "property": "a calculation that gave no result", "of": {"calculation": "magnetocrystalline anisotropy", "settings": {"functional": "r2SCAN", "self-consistent": false}}, "method": {"name": "magnetocrystalline anisotropy, for the crystal as relaxed in r²SCAN+U (U = 2.3 eV on Co)", "program": "dft"}, "notes": ["The remaining notes are on the crystal's structure and ground state.", "The ground state leaves out spin–orbit coupling, which may narrow its gap.", "r²SCAN+U can choose the wrong magnetic order, or give one to a crystal that really has none."], "caution": "The crystal's structure or ground state is in some doubt; see the notes after the results.", "structure": {"cell": {"a": 5.079, "c": 5.667}, "sites": [["Ba", "1a", 0, 0, 0], ["Co", "1d", "1/3", "2/3", 0.5], ["Ir", "1f", "2/3", "1/3", 0.5], ["O", "6l", 0.0044, 0.397, 0.6874]], "relaxed_in": "r²SCAN+U (U = 2.3 eV on Co)", "starting_structure": "a calculated one from the Alexandria database"}, "ground_state": {"method": "r²SCAN+U", "program": "dft", "energy_above_hull_meV_per_atom": 40, "magnetic_order": "antiferromagnetic"}, "notes_on_the_results": {"notes": ["The anisotropy is not settled, since in r²SCAN the moments shrink to 0.07 μB or less, from 0.09 in the ground state.", "The remaining notes are on the crystal's structure and ground state.", "In its magnetic order, a distortion strains the crystal by up to 0.6% and shifts atoms by up to 0.01 Å, which is averaged out in the structure that is given.", "Where a spin is spread over several atoms, as here, the gap in r²SCAN+U was mostly from a tenth to nearly all of HSE06's in our tests."]}, "run_times": {"this_calculation": ["r²SCAN single point with force-theorem magnetic anisotropy, stopped by an error (18 atoms, 75 k-points, spin-polarised): 75 s on 16 vCPUs (AMD EPYC).", "r²SCAN single point (18 atoms, 75 k-points, spin-polarised): 15 s on 16 vCPUs (AMD EPYC).", "Together these used 24 vCPU-minutes."]}}